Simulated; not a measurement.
{"formula": "CaAgTl", "space_group": "P-6m2", "property": "plasma frequency and Fermi velocity", "method": {"name": "r²SCAN", "program": "The DFT code and BoltzTraP2 26.3.1", "known_error": "In our tests on 28 metals, its plasma frequencies missed the measured ones by 13% in the median and were mostly too high, most of all in the magnets Fe and FeSn, at 1.7 and 2.6 times the measured."}, "notes": ["BoltzTraP2 interpolated the bands from 560 irreducible k-points. The sums over the Fermi surface are at 300 K, without spin–orbit coupling. The plasma frequency is Drude's, unscreened. All electrons are taken to have one mean free path λ, which isn't calculated. Correlations that make electrons heavier are left out."], "values": {"plasma_frequency_eV": 5.15, "rms_fermi_velocity_1e5_m_per_s": 7.59, "resistivity_times_mean_free_path_1e-16_ohm_m2": 15.3, "lowest_plasma_frequency_eV": 4.72, "highest_plasma_frequency_eV": 5.91, "resistivity_times_mean_free_path_along_best_axis_1e-16_ohm_m2": 13.6, "resistivity_times_mean_free_path_along_worst_axis_1e-16_ohm_m2": 16.2}, "structure": {"cell": {"a": 4.916, "c": 3.593}, "sites": [["Ca", "1a", 0, 0, 0], ["Ag", "1d", "1/3", "2/3", 0.5], ["Tl", "1f", "2/3", "1/3", 0.5]], "relaxed_in": "r²SCAN", "starting_structure": "a calculated one from the Alexandria database"}, "ground_state": {"method": "r²SCAN", "program": "dft", "energy_above_hull_meV_per_atom": 3, "magnetic_order": "none"}, "notes_on_the_results": {"notes": ["The plasma frequency is 4.72 eV in the ab plane and 5.91 along c, with a root mean square of 5.15. On their own k-mesh, these sums have 0.44 states per eV and atom at the Fermi level.", "The resistivity times λ is 16.2 × 10⁻¹⁶ Ω m² in the ab plane and 13.6 along c, with a harmonic mean of 15.3."]}, "run_times": {"this_property": ["r²SCAN single point with band energies, 5 runs (3 atoms, 704 k-points): from 16 s (bands at 98 k-points) to 23 s (bands at 560 k-points) on 4 vCPUs (Intel Xeon), summing to 93 s.", "BoltzTraP2, band interpolation and Boltzmann transport, 3 runs (3 atoms, 3 bands): from 9 s (98 irreducible k-points) to 14 s (560 irreducible k-points) on 4 vCPUs (Intel Xeon), summing to 32 s.", "Together these used 8.3 vCPU-minutes."]}}